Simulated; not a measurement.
{"formula": "Zn2CrWO6", "space_group": "P2_1/c", "property": "relaxed structure and formation energy", "method": {"name": "r²SCAN+U (U = 1 eV on Cr and 3 eV on W)", "program": "dft", "known_error": "On oxides and halides with a U in our tests, it missed measured formation enthalpies by 0.03 eV per atom and volumes by 1% on average. Its competing phases and elements may have used any of our builds. Put on one zero, their energies agreed within 0.13 meV per atom in nine of ten, but about one magnetic run in fifty ended in another state."}, "notes": ["A learned potential took the relaxation's first steps, and DFT finished it. No distortion of lower symmetry was looked for, except any that an order of spins or orbitals brings, so the crystal may be unstable against one.", "The values with spin–orbit coupling rest on a further run, with no atom moved and the spins started along c. All the others leave it out.", "The hull is built from a list of measured and predicted phases of these elements, in the same method. Most of those were relaxed by a learned potential and then loosely by DFT, which in a few left the potential's cell as it was.", "The energies of the metals with a U, and of O₂, F₂ and Cl₂, each have a shift that is fitted to measured formation enthalpies.", "A label such as O1 counts that element's sites, in the structure's order.", "The formation energy is relative to hcp Zn, Cr's fitted energy, W's fitted energy and O₂'s fitted energy.", "The relaxed crystal is itself among the listed phases, one from the Materials Project.", "The formation energy isn't corrected for spin–orbit coupling.", "The gap in r²SCAN+U may be too narrow, but a U on Mo or W can also open a gap in a crystal that is really a metal.", "The magnetic orders were compared without spin–orbit coupling, which is strong on W, and can change which is lowest.", "r²SCAN+U can choose the wrong magnetic order, or give one to a crystal that really has none."], "caution": "Some of these results are doubtful; see the notes after them.", "values": {"formation_energy_eV_per_atom": -1.962, "energy_above_hull_meV_per_atom": 102, "band_gap_eV": 1.16, "gap_is_direct": false, "least_direct_gap_eV": 1.38, "density_g_per_cm3": 7.57, "volume_Å3_per_atom": 10.15, "magnetic_order": "ferromagnetic", "kind_of_order_is_decided_in_this_method": true, "net_moment_μB_per_formula_unit": 4.0, "band_gap_with_spin_orbit_eV": 1.14, "dimensions_of_bonding": 3, "is_polar": false, "nearest_neighbours_Å": {"W–O": 1.94, "Cr–O": 1.99, "Zn–O": 1.99}, "neighbours": {"Zn": "8 O (4 at 1.99 to 2.07 and 4 at 2.64 to 2.73 Å) [2 more O at 3.24 to 3.28 Å]", "Cr": "6 O (4 at 1.99 and 2 at 2.03 Å) [CrO₆ octahedron, angles 84 to 96°]", "W": "6 O (2 at 1.94, 2 at 1.97 and 2 at 2.03 Å) [WO₆ octahedron, angles 85 to 95°]", "O1": "2 Zn at 2.03 and 2.07 Å, 1 W at 2.03 Å and 1 Cr at 2.03 Å", "O2": "1 W at 1.94 Å, 1 Cr at 1.99 Å and 3 Zn (1 at 2.02, 1 at 2.64 and 1 at 2.73 Å)", "O3": "1 W at 1.97 Å, 3 Zn (1 at 1.99, 1 at 2.64 and 1 at 2.70 Å) and 1 Cr at 1.99 Å"}, "shortest_distances_of_other_pairs_Å": {"Zn–W": 3.09, "Zn–Cr": 3.1, "Zn–Zn": 3.59, "Cr–W": 3.66}, "lowest_mixture_of_other_formulas": [{"formula": "ZnWO4", "space_group": "P2/c", "share_of_atoms": 0.5, "formation_energy_eV_per_atom": -2.089, "structure_is_from": "the Materials Project"}, {"formula": "ZnCr2O4", "space_group": "Fd-3m", "share_of_atoms": 0.35, "formation_energy_eV_per_atom": -2.261, "structure_is_from": "the Materials Project"}, {"formula": "ZnO", "space_group": "P6_3mc", "share_of_atoms": 0.133, "formation_energy_eV_per_atom": -1.71, "structure_is_from": "the Materials Project"}, {"formula": "W", "share_of_atoms": 0.017}], "energy_above_that_mixture_meV_per_atom": 102}, "structure": {"cell": {"a": 5.16, "b": 5.197, "c": 9.121, "beta": 123.89}, "sites": [["Zn", "4e", 0.2408, 0.0281, 0.7513], ["Cr", "2a", 0, 0, 0], ["W", "2d", 0.5, 0, 0.5], ["O", "4e", 0.1366, 0.0867, 0.2509], ["O", "4e", 0.239, 0.6724, 0.0611], ["O", "4e", 0.3937, 0.1761, 0.0667]], "relaxed_in": "r²SCAN+U (U = 1 eV on Cr and 3 eV on W)", "before_relaxation": {"source": "a calculated one from the Alexandria database", "space_group": "P2_1/c", "cell": {"a": 5.25, "b": 5.287, "c": 9.296, "beta": 123.95}, "sites": [["Zn", "4e", 0.24, 0.0275, 0.7503], ["Cr", "2a", 0, 0, 0], ["W", "2d", 0.5, 0, 0.5], ["O", "4e", 0.1367, 0.0866, 0.2509], ["O", "4e", 0.2377, 0.6725, 0.0607], ["O", "4e", 0.3953, 0.1759, 0.0678]]}}, "notes_on_the_results": {"notes": ["Through its 8 O, Zn shares faces with 1 Cr and 1 W, edges with 4 Zn, 2 Cr and 2 W, and corners with 6 Zn, 1 Cr and 1 W. Through its 6 O, Cr shares faces with 2 Zn, edges with 4 Zn, and corners with 2 Zn and 6 W. Through its 6 O, W shares faces with 2 Zn, edges with 4 Zn, and corners with 2 Zn and 6 Cr.", "Another structure of this formula, one from the Materials Project in space group P1, lies 10 meV per atom below the crystal. That structure has a formation energy of −1.972 eV per atom and 10.5 Å³ per atom, and is listed with 20 atoms in its primitive cell. On its own mesh of k-points, that structure's gap is 1.2 eV in r²SCAN+U (a full calculation may find another magnetic order, and a gap that differs by about 1 eV).", "The lowest calculated mixture of competing phases rests on the fitted energy of W, with which that metal's compounds are usually off by 0.1 eV for each of its atoms, and seldom by over 0.3. Alloys and other metal-rich compounds of W are left out in r²SCAN+U, and one of them might lower the mixture.", "The gap depends on the magnetic order: on the k-points of the final runs in r²SCAN+U, an order with opposed spins at +3.2 meV per Cr or W atom has a gap about 0.3 eV wider than the given order's.", "Occupations of the d shells' natural orbitals, out of 1 for each spin, with U = 1 eV on Cr and 3 eV on W: Cr, majority 0.98 × 3, 0.34, 0.30 and minority 0.23, 0.22, 0.09, 0.08, 0.07; W, majority 0.95, 0.38, 0.37, 0.33, 0.31 and minority 0.36, 0.35, 0.27, 0.25, 0.19.", "The electrons with a U may settle in several states, and this is the lowest that a search found in this cell.", "The band gap is indirect, from a point near k = (0.42, 0, −0.19) to Γ. Both edges of the gap belong to the majority spin. The least direct gap within one spin lies at a point near k = (0.34, 0, −0.17). Here k is in the reciprocal axes of the conventional cell."]}, "run_times": {"relaxation_and_ground_state": ["The learned potential PET-OMat, first guess at the structure, which DFT may not use (20 atoms): 10 s on 4 vCPUs (AMD EPYC).", "r²SCAN+U single point, 9 runs (20 atoms): from 12 s (24 k-points, spin-polarised, light settings) to 29 s (64 k-points, spin-polarised, light settings) on 4 vCPUs (AMD EPYC), summing to 3.1 min.", "r²SCAN+U single point, 18 runs (spin-polarised): from 11 s (20 atoms, 48 k-points, light settings) to 52 s (80 atoms, 18 k-points, light settings) on 16 vCPUs (AMD EPYC), summing to 6.7 min.", "r²SCAN+U search for the lowest filling of the orbitals, 2 runs (20 atoms, 18 k-points, spin-polarised, light settings): 13 s to 4.0 min each on 4 vCPUs (AMD EPYC).", "r²SCAN+U relaxation, 3 runs (spin-polarised): from 24 s (20 atoms, 48 k-points, 9 steps) to 55 s (40 atoms, 30 k-points, 6 steps) on 16 vCPUs (AMD EPYC), summing to 1.7 min.", "r²SCAN+U single point with band energies, 3 runs (20 atoms, spin-polarised): from 9 s (36 k-points, bands at 17 k-points) to 32 s (200 k-points, bands at 16 k-points) on 16 vCPUs, summing to 73 s.", "r²SCAN+U+SOC single point with band energies (20 atoms, 36 k-points, bands at 17 k-points): 29 s on 16 vCPUs (AMD EPYC).", "Together these used 3.2 vCPU-hours."]}}